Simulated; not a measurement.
{"formula": "HfRuGa", "space_group": "P-62m", "property": "relaxed structure and formation energy", "method": {"name": "r²SCAN", "program": "dft", "known_error": "On alloys and other crystals with few anions or none in our tests, it missed measured formation enthalpies by 0.05 eV per atom and volumes by 1.5% on average. Its competing phases and elements may have used any of our builds. Put on one zero, their energies agreed within 0.13 meV per atom in nine of ten, but about one magnetic run in fifty ended in another state."}, "notes": ["A learned potential took the relaxation's first steps, and DFT finished it. No distortion of lower symmetry was looked for, except any that an order of spins or orbitals brings, so the crystal may be unstable against one.", "The values with spin–orbit coupling rest on a further run, with no atom moved. All the others leave it out.", "The hull is built from a list of measured and predicted phases of these elements, in the same method. Most of those were relaxed by a learned potential and then loosely by DFT, which in a few left the potential's cell as it was.", "In our tests the cohesive energies of 22 transition metals missed by 0.4 eV per atom on average, and a compound carries its elements' errors in proportion.", "The states at the Fermi level are averaged over about 0.1 eV.", "A label such as Ga1 counts that element's sites, in the structure's order.", "The formation energy is relative to hcp Hf, hcp Ru and α-Ga.", "Our list of phases has no other structure of this formula, so none was compared."], "structure": {"cell": {"a": 7.04, "c": 3.373}, "sites": [["Hf", "3f", 0.4027, 0, 0], ["Ru", "3g", 0.7411, 0, 0.5], ["Ga", "1a", 0, 0, 0], ["Ga", "2d", "1/3", "2/3", 0.5]], "relaxed_in": "r²SCAN", "before_relaxation": {"source": "a calculated one, made by putting other elements into a structure from the Materials Project or the Crystallography Open Database and relaxing it with the learned potential PET-OMat", "space_group": "P-62m", "cell": {"a": 7.082, "c": 3.391}, "sites": [["Hf", "3f", 0.3986, 0, 0], ["Ru", "3g", 0.7393, 0, 0.5], ["Ga", "1a", 0, 0, 0], ["Ga", "2d", "1/3", "2/3", 0.5]]}}, "values": {"formation_energy_eV_per_atom": -0.698, "energy_above_hull_meV_per_atom": 0, "cohesive_energy_eV_per_atom": 5.86, "band_gap_eV": 0.0, "states_at_fermi_level_per_eV_per_atom": 0.27, "unenhanced_sommerfeld_coefficient_mJ_per_K2_per_mol_of_atoms": 0.64, "density_g_per_cm3": 12.02, "volume_Å3_per_atom": 16.08, "magnetic_order": "none", "formation_energy_with_spin_orbit_eV_per_atom": -0.7, "band_gap_with_spin_orbit_eV": 0.0, "states_at_fermi_level_with_spin_orbit_per_eV_per_atom": 0.27, "dimensions_of_bonding": 3, "is_polar": false, "nearest_neighbours_Å": {"Ru–Ga": 2.48, "Hf–Ga": 2.73}, "neighbours": {"Hf": "5 Ga (4 at 2.73 and 1 at 2.84 Å), 6 Ru (2 at 2.92 and 4 at 3.01 Å) and 2 Hf at 3.37 Å", "Ru": "4 Ga (2 at 2.48 and 2 at 2.65 Å), 6 Hf (2 at 2.92 and 4 at 3.01 Å) and 2 Ru at 3.16 Å", "Ga1": "6 Ru at 2.48 Å and 3 Hf at 2.84 Å", "Ga2": "3 Ru at 2.65 Å and 6 Hf at 2.73 Å"}, "shortest_distances_of_other_pairs_Å": {"Ga–Ga": 3.37}, "lowest_mixture_of_other_formulas": [{"formula": "Hf5Ru6Ga", "space_group": "Immm", "share_of_atoms": 0.54, "formation_energy_eV_per_atom": -0.809, "structure_is_by_analogy": true}, {"formula": "Hf2Ga3", "space_group": "Fdd2", "share_of_atoms": 0.27, "formation_energy_eV_per_atom": -0.561, "structure_is_from": "the Materials Project"}, {"formula": "RuGa2", "space_group": "Fddd", "share_of_atoms": 0.189, "formation_energy_eV_per_atom": -0.439, "structure_is_from": "the Materials Project"}], "energy_above_that_mixture_meV_per_atom": -26}, "notes_on_the_results": {"notes": ["The relaxed crystal is itself among the listed phases, one built by analogy with a form of HfRuSi.", "No lower state came from starting with parallel spins."]}, "run_times": {"relaxation_and_ground_state": ["The learned potential PET-MAD, first guess at the structure, which DFT may not use (9 atoms): 12 s on 4 vCPUs (AMD EPYC).", "r²SCAN single point, 5 runs (9 atoms): from 15 s (735 k-points) to 85 s (275 k-points, spin-polarised, light settings) on 4 vCPUs, summing to 2.8 min.", "r²SCAN relaxation (9 atoms, 297 k-points, 6 steps): 39 s on 4 vCPUs (AMD EPYC).", "r²SCAN single point with band energies (9 atoms, 432 k-points, bands at 158 k-points): 40 s on 4 vCPUs (Intel Xeon 6975P-C).", "r²SCAN single point with density of states (9 atoms, 144 k-points, 1,152-point k-mesh for the density of states): 19 s on 4 vCPUs (Intel Xeon 6975P-C).", "r²SCAN+SOC single point with density of states (9 atoms, 144 k-points, 1,152-point k-mesh for the density of states): 83 s on 4 vCPUs (Intel Xeon Platinum 8375C).", "Together these used 24 vCPU-minutes."]}}